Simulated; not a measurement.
{"formula": "SrAu6Ga", "space_group": "R-3m", "property": "electric field gradients and quadrupole couplings", "method": {"name": "r²SCAN", "program": "dft", "known_error": "These runs use's own PAW data, which differ from the ground state's."}, "notes": ["The gradients are for atoms at rest. Vzz is the tensor's principal value of largest size. A coupling is the size of eQVzz/h, for the isotope's tabulated quadrupole moment Q (Stone, IAEA, INDC(NDS)-0833, 2021).", "Spin–orbit coupling is left out, which can move the gradients at and beside Au. In our tests it moved some heavy elements' by next to nothing, and Bi's in Bi₂Se₃ by over half."], "caution": "Some of these results are doubtful; see the notes after them.", "structure": {"cell": {"a": 6.944, "c": 12.611}, "sites": [["Sr", "3a", 0, 0, 0], ["Au", "18h", 0.1313, 0.8687, 0.2275], ["Ga", "3b", 0, 0, 0.5]], "relaxed_in": "r²SCAN", "starting_structure": "a calculated one from the Alexandria database"}, "values": {"sites": {"Sr": {"Vzz_1e21_V_per_m2": -6.01, "asymmetry": 0.0, "isotope": "87Sr", "quadrupole_coupling_size_MHz": 44.3, "highest_NQR_line_MHz": 7.38}, "Au": {"Vzz_1e21_V_per_m2": -16.1, "asymmetry": 0.51, "Vzz_axis": "towards a neighbouring Ga", "isotope": "197Au", "quadrupole_coupling_size_MHz": 213, "highest_NQR_line_MHz": 111}, "Ga": {"Vzz_1e21_V_per_m2": 15.9, "asymmetry": 0.0, "isotope": "69Ga", "quadrupole_coupling_size_MHz": 65.6, "highest_NQR_line_MHz": 32.8}}}, "ground_state": {"method": "r²SCAN", "program": "dft", "energy_above_hull_meV_per_atom": 60, "magnetic_order": "none"}, "notes_on_the_results": {"notes": ["By Löwdin's projections in the DFT code, Au's d orbitals hold 9.72 electrons, and dxy + dx²−y² − (dxz + dyz)/2 − dz² is +0.08, with z along the axis of Vzz. These counts move charge from anions to cations, so they compare only between sites with like neighbours, and to about 0.03 electron. A positive imbalance makes Vzz more positive, but uneven p orbitals, which aren't counted, often outweigh it.", "The gradient at Au is less sure than the known error says. Those of linear gold(I) were 11 to 38% too small, and those of square-planar gold(III) up to 1.9 mm/s off, most of all where the measured one is near zero.", "At Sr and Ga, a coarser mesh of k-points may change the gradient by up to a quarter, or by 0.04 × 10²¹ V/m² where it is small."]}, "run_times": {"this_property": ["r²SCAN single point with electric field gradients (8 atoms, 14×14×14 k-mesh): 1.9 min on 4 vCPUs (Intel Xeon).", "r²SCAN single point with electric field gradients on a coarser k-mesh as a check (8 atoms, 11×11×11 k-mesh): 39 s on 4 vCPUs (Intel Xeon).", "r²SCAN single point (8 atoms, 576 k-points): 26 s on 4 vCPUs (AMD EPYC).", "Together these used 12 vCPU-minutes."]}}